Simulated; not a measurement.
{"conductor": "Cu (fcc)", "boundary": "Σ5 (310)[001] symmetric tilt boundary", "disorientation_deg": 36.9, "guest": "Cl", "series": ["The resistance that guests add to the Σ5 (310)[001] symmetric tilt boundary of Cu (fcc)", "The resistance that Cl adds to conductors' grain boundaries"], "method": "Landauer transmission at zero bias between two semi-infinite perfect crystals, from plane-wave PAW DFT in our DFT code, in r²SCAN, PBEsol and LAK (the meta-GGA of Lebeda, Aschebrock and Kümmel), all on one structure. The junction's potential comes from a slab of 84 atoms, with about 15 Å or more of each crystal, k-points that span 38 Å or more, a Gaussian smearing of 0.1 eV and no search for lower electronic states. The program then solved that slab again with Fermi–Dirac occupations at 300 K, on k-points that it chose for an error of 1% in the resistance (308 inequivalent ones in r²SCAN, where the table of runs counts the first run's). Each crystal's potential comes from a bulk run of its own. The plane waves fade out smoothly around 450 eV in r²SCAN, 390 eV in PBEsol and 570 eV in LAK. The conductance per area, G, is averaged over the electrons' energies at 300 K, with the atoms at rest, and is summed over 463 inequivalent k-points in r²SCAN, which the program refined. With G₁ and G₂ the perfect crystals' ballistic conductances, the specific resistance is 1/G − (1/G₁ + 1/G₂)/2, a formula that takes the arriving electrons' directions to be randomised. 1 fΩ m² is 10⁻¹⁵ Ω m². Those sizes and methods are of the cell with 4.95 guests per nm². The clean boundary has the same cutoffs, in its own repeat.", "structure_found_by": "The clean boundary is flat, ordered and at 0 K. 1,189 trials on interatomic potentials, ranked by the learned potential PET-MAD, proposed its forms. r²SCAN relaxed the best in a periodic bicrystal, whose boundaries are about 12 Å apart, and this is the lowest that ended soundly, or the simplest that ties with it. It was then set between two perfect crystals at r²SCAN's lattice, which were held at the offset of that bicrystal's grains, and r²SCAN relaxed the 17 Å between them again, in a slab with about 7 Å or more of each. At 1.24 guests per nm², a learned potential proposed the guest's sites, r²SCAN relaxed 6 of them, and the lowest sound one was taken. Each denser cell starts from that site in a smaller repeat, with no new search, so it needn't be the lowest form at its coverage, and whether it would form wasn't calculated. Every cell was relaxed as a bicrystal with guests at one of its two boundaries, whose grains could part and slide, and then between perfect crystals as the clean one was. The guests are an ordered array, and not a random one. The dilute guest had no moment over 0.1 μB, so no cell has spin.", "tests": "On 15 ordered grain boundaries in 11 conductors, 25 Å of each crystal in the slab changed the resistance by at most 0.5%. Relaxing a region about 10 Å thicker around each of those boundaries changed its resistance by at most 2%. As a second code, SIESTA with TBtrans repeated 200 of our smaller ordered boundaries in PBEsol, on the same structures and by the same formula. Of those, 95 had a guest, and 183 were drawn at random. It gave no result on 2 more. Our DFT code's whole resistance differed from SIESTA's by a median 1.3%, and by at most 20%. In seven null tests, in which the guest was the host's own atom in a shaken supercell, the resistance came within 1.5% of the clean boundary's, and our margin for a real change is twice that. Without the refined run, what the guests add in the main method moved by a median 0.2% of the clean boundary's resistance, and by at most 3%, in 51 cells of 19 cases. A null test at copper's coherent twin was then 3.6% off, so without that run the margin is 7% at a boundary that reflects under a tenth.", "lab_check": "We found no usable measurement of what a known amount of an impurity adds to a boundary's resistance. On elemental metals' clean boundaries this method missed its lab check, as in earlier studies, since real polycrystals resisted up to several times as much.", "the_dilute_site": {"about": "In r²SCAN, PBEsol and RPBE, on r²SCAN's structures, scaled to each method's lattice, at a fixed length and at 0 K. A negative energy favours the boundary over the guest's lowest site in the bulk. In 20 tests, twice the area moved such an energy by about 0.04 eV on average (3 to 6% of the mean size), and by 0.2 eV at most. The lab check above isn't of these energies.", "sort": "in place of Cu", "distance_from_the_boundary's_plane_A": 1.01, "segregation_energy_eV": {"r²SCAN": -1.25, "PBEsol": -1.1, "RPBE": -1.06}}, "by_coverage": [{"guests_per_nm2": 1.24, "guests'_spacing_along_their_rows_and_between_those_A": [9.1, 8.8], "doubts": ["Some of these results are doubtful; see the notes after them."], "results": {"r²SCAN": {"specific_resistance_fOhm_m2": 0.318, "conductance_per_fOhm_m2": 0.8394, "perfect_crystal's_ballistic_conductance_per_fOhm_m2": 1.14, "percent_of_channels_reflected": 26.7, "program's_estimate_of_the_k_sum's_error_in_the_conductance_percent": 0.7}, "PBEsol": {"specific_resistance_fOhm_m2": 0.313, "conductance_per_fOhm_m2": 0.8443, "perfect_crystal's_ballistic_conductance_per_fOhm_m2": 1.15, "percent_of_channels_reflected": 26.4, "program's_estimate_of_the_k_sum's_error_in_the_conductance_percent": 0.6}, "LAK": {"specific_resistance_fOhm_m2": 0.324, "conductance_per_fOhm_m2": 0.8329, "perfect_crystal's_ballistic_conductance_per_fOhm_m2": 1.14, "percent_of_channels_reflected": 27.0, "program's_estimate_of_the_k_sum's_error_in_the_conductance_percent": 0.7}}, "clean_boundary's_specific_resistance_fOhm_m2": {"r²SCAN": 0.153, "PBEsol": 0.152, "LAK": 0.157}, "added_resistance_fOhm_m2": {"r²SCAN": 0.165, "PBEsol": 0.161, "LAK": 0.167}, "added_as_percent_of_the_clean": {"r²SCAN": 107, "PBEsol": 106, "LAK": 106}, "agreement": "All 3 methods with a value have it raise the resistance, by 106% to 107%.", "in_r²SCAN": {"guest's_neighbours_within_1.25_times_its_shortest_bonds_A": {"Cu": [2.24, 2.33, 2.52, 2.53, 2.7, 2.7, 2.82]}, "widening_over_the_clean_boundary_A": 0.11, "grains'_slide_from_the_start_A": 0.01, "largest_change_in_a_distance_under_3.5_A_from_the_start_A": 0.03, "guest's_Bader_charge_e": -0.62}, "notes_on_the_results": {"doubts": ["In LAK this cell or the clean one lacks the second, refined self-consistent run, so their difference is less sure."]}}, {"guests_per_nm2": 2.47, "guests'_spacing_along_their_rows_and_between_those_A": [6.7, 6.1], "results": {"r²SCAN": {"specific_resistance_fOhm_m2": 0.536, "conductance_per_fOhm_m2": 0.7096, "perfect_crystal's_ballistic_conductance_per_fOhm_m2": 1.14, "percent_of_channels_reflected": 38.0, "program's_estimate_of_the_k_sum's_error_in_the_conductance_percent": 0.5}, "PBEsol": {"specific_resistance_fOhm_m2": 0.516, "conductance_per_fOhm_m2": 0.7202, "perfect_crystal's_ballistic_conductance_per_fOhm_m2": 1.15, "percent_of_channels_reflected": 37.2, "program's_estimate_of_the_k_sum's_error_in_the_conductance_percent": 0.5}, "LAK": {"specific_resistance_fOhm_m2": 0.552, "conductance_per_fOhm_m2": 0.7008, "perfect_crystal's_ballistic_conductance_per_fOhm_m2": 1.14, "percent_of_channels_reflected": 38.7, "program's_estimate_of_the_k_sum's_error_in_the_conductance_percent": 0.5}}, "clean_boundary's_specific_resistance_fOhm_m2": {"r²SCAN": 0.153, "PBEsol": 0.152, "LAK": 0.157}, "added_resistance_fOhm_m2": {"r²SCAN": 0.382, "PBEsol": 0.365, "LAK": 0.394}, "added_as_percent_of_the_clean": {"r²SCAN": 250, "PBEsol": 240, "LAK": 251}, "agreement": "All 3 methods with a value have it raise the resistance, by 240% to 251%.", "in_r²SCAN": {"guest's_neighbours_within_1.25_times_its_shortest_bonds_A": {"Cu": [2.27, 2.33, 2.4, 2.4, 2.68, 2.73]}, "widening_over_the_clean_boundary_A": 0.24, "grains'_slide_from_the_start_A": 0.15, "largest_change_in_a_distance_under_3.5_A_from_the_start_A": 0.41, "guest's_Bader_charge_e": -0.61}}, {"guests_per_nm2": 4.95, "guests'_spacing_along_their_rows_and_between_those_A": [3.6, 5.6], "doubts": ["Some of these results are doubtful; see the notes after them."], "results": {"r²SCAN": {"specific_resistance_fOhm_m2": 0.886, "conductance_per_fOhm_m2": 0.5683, "perfect_crystal's_ballistic_conductance_per_fOhm_m2": 1.14, "percent_of_channels_reflected": 50.3, "program's_estimate_of_the_k_sum's_error_in_the_conductance_percent": 0.6}, "PBEsol": {"specific_resistance_fOhm_m2": 0.816, "conductance_per_fOhm_m2": 0.5926, "perfect_crystal's_ballistic_conductance_per_fOhm_m2": 1.15, "percent_of_channels_reflected": 48.4, "program's_estimate_of_the_k_sum's_error_in_the_conductance_percent": 0.6}, "LAK": {"specific_resistance_fOhm_m2": 0.931, "conductance_per_fOhm_m2": 0.5532, "perfect_crystal's_ballistic_conductance_per_fOhm_m2": 1.14, "percent_of_channels_reflected": 51.5, "program's_estimate_of_the_k_sum's_error_in_the_conductance_percent": 0.6}}, "clean_boundary's_specific_resistance_fOhm_m2": {"r²SCAN": 0.153, "PBEsol": 0.152, "LAK": 0.157}, "added_resistance_fOhm_m2": {"r²SCAN": 0.733, "PBEsol": 0.664, "LAK": 0.774}, "added_as_percent_of_the_clean": {"r²SCAN": 478, "PBEsol": 438, "LAK": 492}, "agreement": "All 3 methods with a value have it raise the resistance, by 438% to 492%.", "in_r²SCAN": {"guest's_neighbours_within_1.25_times_its_shortest_bonds_A": {"Cu": [2.35, 2.35, 2.41, 2.41, 2.68, 2.68]}, "widening_over_the_clean_boundary_A": 0.51, "grains'_slide_from_the_start_A": 0.56, "largest_change_in_a_distance_under_3.5_A_from_the_start_A": 0.83, "guest's_Bader_charge_e": -0.61}, "notes_on_the_results": {"doubts": ["From its start at the searched site the grains slid by 0.6 Å, and neighbours' distances changed by up to 0.8 Å. So the boundary has changed its form, and the added resistance includes that."]}}], "the_boundary": {"about": "In r²SCAN, for the clean boundary in the periodic bicrystal. A bond joins atoms within 3.05 Å. An atom is disturbed if its neighbours lie, as a root mean square, over a tenth of the shortest bond from their places in either grain.", "lattice_constants_A": [3.576, 3.576, 3.576], "energy_J_m2": 0.972, "excess_volume_A3_per_A2": 0.33, "repeat's_area_A2": 20.2, "the_boundary's_plane_is": "a mirror", "disturbed_atoms_per_nm2": 29.7, "net_bonds_missing_per_nm2": 14.8, "shortest_distances_A": {"bicrystal": {"Cu–Cu": 2.29}, "bulk": {"Cu–Cu": 2.53}}}, "structure_at_4.95_guests_per_nm2": {"guest's_place_among_the_atoms_between_counted_from_0": 13, "repeat_in_the_plane_A": [[3.5757, 0.0, 0.0], [0.0, 5.6536, 0.0]], "lower_crystal": {"fills_the_heights_below_A": 2.955, "vectors_A": [[-3.5757, 0.0, 0.0], [0.0, -5.6536, 0.0], [1.7878, -1.6961, 0.5654]], "atoms_A": [["Cu", 0.911, 0.874, 5.499]]}, "atoms_between_A": [["Cu", 0.91, 2.004, 3.238], ["Cu", 2.701, 0.31, 3.797], ["Cu", 0.908, 4.262, 4.368], ["Cu", 2.697, 2.567, 4.933], ["Cu", 0.914, 0.868, 5.5], ["Cu", 2.692, 4.843, 6.052], ["Cu", 0.911, 3.153, 6.62], ["Cu", 2.706, 1.437, 7.202], ["Cu", 0.908, 5.395, 7.793], ["Cu", 2.705, 3.74, 8.341], ["Cu", 0.898, 2.04, 8.787], ["Cu", 2.711, 0.246, 9.526], ["Cu", 0.895, 4.329, 10.094], ["Cl", 1.806, 1.957, 10.956], ["Cu", 2.704, 4.331, 11.819], ["Cu", 0.887, 0.251, 12.384], ["Cu", 2.7, 2.044, 13.128], ["Cu", 0.894, 3.744, 13.572], ["Cu", 2.689, 5.398, 14.117], ["Cu", 0.893, 1.439, 14.708], ["Cu", 2.688, 3.157, 15.293], ["Cu", 0.906, 4.845, 15.858], ["Cu", 2.684, 0.873, 16.408], ["Cu", 0.902, 2.573, 16.978], ["Cu", 2.692, 4.271, 17.549], ["Cu", 0.898, 0.316, 18.113], ["Cu", 2.689, 2.007, 18.669], ["Cu", 0.901, 3.705, 19.239], ["Cu", 2.686, 5.403, 19.806], ["Cu", 0.901, 1.448, 20.369]], "upper_crystal": {"fills_the_heights_above_A": 20.65, "vectors_A": [[3.5757, 0.0, 0.0], [0.0, 5.6536, 0.0], [-1.7878, 1.6961, 0.5654]], "atoms_A": [["Cu", 2.687, 4.272, 17.541]]}}, "run_times": ["r²SCAN relaxation between two leads, in our DFT code, 4 runs (54 to 216 atoms): 11 to 25 s each on one H200.", "r²SCAN relaxation of a bicrystal and its third vector, in our DFT code, 4 runs (80 to 160 atoms): 12 to 19 s each on one H200.", "r²SCAN transmission in our DFT code, 4 runs (84 to 336 atoms): 91 to 5,130 s each on one H200.", "PBEsol transmission in our DFT code, 4 runs (84 to 336 atoms): 92 to 3,057 s each on one H200.", "transmission in our DFT code, with no result as it passed its time limit: 7,204 s on one H200.", "LAK transmission in our DFT code, in which at least one calculation stopped for want of memory: 258 s on 32 vCPUs (AMD EPYC).", "LAK transmission in our DFT code, 4 runs (84 to 336 atoms): 112 to 3,401 s each on one H200.", "r²SCAN relaxation of a bicrystal and its third vector, in our DFT code, 2 runs (40 atoms): 17 to 141 s each on 16 vCPUs (AMD EPYC)."]}